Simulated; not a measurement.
{"formula": "LaZn2", "space_group": "P6_3/mmc", "property": "Bader charges", "method": {"name": "r²SCAN, with Bader's analysis of the density", "program": "our DFT code", "known_error": "In our tests on over 100 crystals, our DFT code's and VASP's mean charges of an element differed by 0.01 e in the median, and by about 0.3 e at most, in perchlorates, where our DFT code's match a calculation with all the electrons."}, "notes": ["A Bader charge is not an oxidation state: in a salt it's usually smaller, and in an alloy it also counts how the atoms share the space.", "Our own script averages the atoms' charges, and gives any maximum of the density on a bond between two like atoms of a non-metal or metalloid to those atoms.", "Electrons between the atoms, as in an electride, count as an atom's unless the density has a maximum there."], "caution": "The crystal's structure or ground state is in some doubt; see the notes after the results.", "values": {"mean_charges_e": {"La": 1.13, "Zn": -0.56}, "mean_basin_volumes_Å3": {"La": 23.6, "Zn": 19.5}}, "structure": {"cell": {"a": 5.769, "c": 8.674}, "sites": [["La", "4f", "1/3", "2/3", 0.0524], ["Zn", "2a", 0, 0, 0], ["Zn", "6h", 0.8414, 0.6828, 0.25]], "relaxed_in": "r²SCAN", "starting_structure": "a calculated one from the Alexandria database"}, "ground_state": {"method": "r²SCAN", "program": "our DFT code", "energy_above_hull_meV_per_atom": 50, "magnetic_order": "none"}, "notes_on_the_results": {"notes": ["The remaining notes are on the crystal's structure and ground state.", "The crystal lies 50 meV per atom above another structure of this formula, one from the Materials Project in space group Imma."]}, "run_times": {"this_property": ["Our DFT code, r²SCAN single point with Bader charges (12 atoms, 486 k-points): 56 s on 4 vCPUs (Intel Xeon)."]}}